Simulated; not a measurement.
{"formula": "Ca2SiO4", "space_group": "I4/mmm", "property": "band gap under pressure", "method": {"name": "r²SCAN, from cells of slightly less and more volume with the shape and atoms relaxed, at 0 K", "program": "dft", "known_error": "In our tests of r²SCAN on nine mostly stiff crystals without moments, the gap's dE/d ln V was on average 1.0 eV from the measured one and its dE/dP 7 meV per GPa, though a soft crystal's error per GPa can be many times that."}, "notes": ["The remaining notes are on the crystal's structure and ground state.", "The gap in r²SCAN is typically 20 to 30% too narrow, by our tests."], "caution": "Some of these results are doubtful; see the notes after them.", "values": {"gap_slope_with_pressure_meV_per_GPa": -3.6, "gap_slope_with_log_volume_eV": 0.61, "least_direct_gap_slope_with_log_volume_eV": -0.54, "hydrostatic_bulk_modulus_GPa": 172}, "measured": ["Measured on Ca2SiO4 (P21/c): bulk modulus 103 GPa (powder)."], "structure": {"cell": {"a": 3.567, "c": 11.637}, "sites": [["Ca", "4e", 0, 0, 0.3538], ["Si", "2a", 0, 0, 0], ["O", "4c", 0, 0.5, 0], ["O", "4e", 0, 0, 0.1553]], "relaxed_in": "r²SCAN", "starting_structure": "a calculated one from the Materials Project"}, "ground_state": {"method": "r²SCAN", "program": "dft", "energy_above_hull_meV_per_atom": 153, "band_gap_eV": 4.92, "magnetic_order": "none"}, "notes_on_the_results": {"notes": ["With 2% less and more volume (steps of 0.02 in ln V), and the shape and atoms relaxed, the pressure changes by +3.60 and −3.26 GPa, which is a bulk modulus of 172 GPa. Each 1% of volume changes a by 0.36% and c by 0.28%.", "The r²SCAN gap changes by −12 meV when squeezed and by +12 meV when stretched, so dE/d ln V is 0.61 eV and dE/dP is −3.6 meV per GPa.", "The least direct gap changes by +10 meV when squeezed and by −12 meV when stretched, so its dE/d ln V is −0.54 eV and its dE/dP is 3.2 meV per GPa.", "A slope of under 1 eV in the volume is within the method's error, so even its sign is unsure.", "The remaining notes are on the crystal's structure and ground state.", "The crystal lies 153 meV per atom above another structure of this formula, a measured one (COD 9014595) in space group Pnma."]}, "run_times": {"this_property": ["r²SCAN relaxation in a fixed cell, 5 runs (7 atoms, 512 k-points): from 5 s (2 steps) to 8 s (4 steps) on 4 vCPUs (AMD EPYC), summing to 33 s.", "r²SCAN single point with band energies, 3 runs (7 atoms, 147 k-points, bands at 49 k-points): 4 to 5 s each on 4 vCPUs (AMD EPYC), summing to 13 s.", "Together these used 3.1 vCPU-minutes."]}}